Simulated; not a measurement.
{"material": "amorphous C₈₃Si₁₇ at 2.499 g/cm³", "nominal_atomic_percent": {"C": 83.0, "Si": 17.0}, "how_its_cells_were_made": "Learned potentials (NEPs) cooled 6 melts of about 100 atoms (starting temperature 4100 to 4800 K) at 36 to 670 K/ps, at the stated density. Of several coolings of each, the amorphous one of lowest energy was annealed by the learned potential PET-MAD. The amorphous ones were 5 from NEP89. VASP, in r²SCAN+rVV10 without spin, then relaxed each glass's atoms at 0 K. Springs hindered gas molecules from forming while it was hot. The density is an input. So fast a quench leaves far more dangling bonds than a real film has, and the composition may really crystallise or unmix.", "remarks": ["Some of these results are doubtful; see the notes after them."], "cell": "Number 3 of 5. One cell's values scatter about the glass's.", "atoms_in_the_cell": {"C": 83, "Si": 17}, "structure": {"method": "A learned potential's quench, last relaxed in r²SCAN+rVV10 by our DFT code.", "cubic_cell_side_angstrom": 9.932, "positions_angstrom": {"C": [[8.95, 9.82, 1.6], [0.12, 7.12, 2.69], [2.62, 4.01, 7.05], [5.6, 4.05, 1.2], [6.94, 6.46, 4.76], [0.2, 6.49, 8.14], [1.86, 9.15, 5.88], [8.34, 9.63, 2.88], [4.94, 5.97, 6.17], [3.18, 3.14, 9.23], [0.82, 8.13, 1.85], [7.76, 4.98, 0.46], [2.41, 2.57, 4.48], [7.78, 0.91, 3.56], [1.43, 7.21, 8.06], [8.88, 3.1, 8.22], [8.62, 7.23, 3.18], [3.87, 2.53, 4.74], [7.82, 6.11, 3.7], [5.16, 3.24, 7.76], [8.19, 0.22, 5.85], [7.78, 0.27, 7.16], [0.23, 8.82, 9.54], [7.48, 7.57, 7.73], [3.59, 3.47, 7.96], [4.95, 7.27, 0.52], [4.08, 9.24, 6.58], [4.71, 0.8, 2.47], [0.49, 8.87, 5.66], [5.61, 1.72, 8.19], [3.79, 7.45, 9.5], [0.37, 3.35, 8.29], [2.54, 7.97, 0.15], [0.18, 1.17, 4.6], [6.04, 5.71, 8.3], [5.64, 1.65, 9.55], [2.7, 7.1, 7.25], [1.44, 8.13, 9.16], [2.33, 0.46, 5.5], [0.12, 7.5, 5.58], [1.25, 1.92, 1.16], [4.72, 8.41, 3.68], [2.08, 3.87, 4.2], [6.09, 7.96, 7.34], [9.57, 0.07, 5.35], [5.21, 6.69, 7.47], [7.96, 4.79, 3.0], [1.59, 1.42, 4.78], [2.93, 8.41, 6.54], [8.47, 5.02, 1.63], [5.78, 4.19, 4.68], [5.47, 9.17, 7.07], [7.3, 6.35, 8.54], [6.72, 1.17, 0.48], [3.88, 7.03, 8.2], [5.97, 8.1, 0.66], [8.16, 3.41, 7.01], [2.83, 5.09, 1.59], [1.6, 4.73, 1.14], [4.62, 9.58, 3.1], [5.89, 5.61, 5.22], [8.93, 3.98, 5.98], [4.38, 3.78, 4.52], [9.1, 1.89, 3.68], [7.94, 8.41, 3.36], [5.93, 4.36, 8.65], [2.22, 7.99, 1.56], [0.39, 4.2, 6.01], [7.1, 0.5, 4.89], [4.57, 1.45, 5.38], [3.46, 5.57, 2.9], [3.3, 4.7, 4.14], [6.23, 0.64, 7.14], [1.18, 3.86, 7.16], [2.41, 1.6, 1.65], [3.72, 0.5, 5.86], [6.07, 1.34, 5.72], [9.59, 6.21, 9.4], [0.02, 8.95, 0.98], [0.81, 4.56, 4.55], [8.25, 5.84, 9.37], [6.68, 4.06, 0.07], [3.71, 1.64, 1.89]], "Si": [[3.17, 7.39, 3.15], [1.06, 6.55, 4.31], [4.41, 2.73, 0.52], [7.96, 2.55, 9.9], [0.15, 5.78, 1.29], [6.38, 3.77, 2.93], [8.91, 6.7, 6.69], [4.57, 5.55, 1.36], [9.05, 3.76, 4.14], [3.21, 5.43, 6.05], [9.47, 1.75, 1.7], [6.4, 3.15, 6.26], [1.5, 3.33, 9.8], [8.48, 9.07, 8.51], [6.45, 1.54, 2.36], [7.2, 9.33, 0.42], [6.47, 8.36, 4.51]]}}, "density": {"method": "It's an input.", "g_per_cm3": 2.5}, "pressure": {"method": "The static pressure at that density, in r²SCAN+rVV10 by our DFT code.", "known_error": "It was within 1.5 GPa of VASP's in 19 films. It depends on the quench, and isn't a prediction of a deposited film's stress.", "gpa": -2.3}, "thermal_conductivity": {"method": "Calculated by the harmonic theory of Allen and Feldman, in r²SCAN+rVV10 without spin, by our plane-wave PAW DFT code. That relaxed the cell's atoms again at its volume, to 0.003 eV/Å, and found its force constants by perturbation theory, at 500 eV and the k-point (¼, ¼, ¼). They were interpolated to 4×4×4 wavevectors. The long-ranged forces of the Born charges are left out in this cell, where the filled and empty levels at that k-point, which may be a defect's, lie within 0.5 eV, and the levels there are smeared by 0.05 eV. A mode's diffusivity sums its couplings to the others by the heat flux, and we gave that sum's delta function a Gaussian's standard deviation of 2.2 meV, which is four spacings of the lower half of the modes. The modes have Bose–Einstein statistics, and the structure is frozen at every temperature. Anharmonicity, the long free paths of sound waves, any electrons' heat and a film's interfaces are left out.", "known_error": "It failed its check, and can read far too low. For 17 films of silicon nitride, silicon and carbon at room temperature, it gave a median 0.7 of the measured value, and 0.4 to 1.0 for eight in ten. It told them apart no better than one constant does. Hydrogenated silicon came out at a third of the measured value, and a bulk diamond-like carbon at under a tenth. Three carbon films read 0.8 to 1.5 at room temperature, and 0.4 to 0.9 at 100 K.", "cautions": ["Some of these results are doubtful; see the notes after them."], "at_300_k_w_per_m_k": 1.32, "along_x_y_and_z_at_300_k_w_per_m_k": [1.72, 1.08, 1.16], "by_temperature_w_per_m_k": {"100 K": 0.456, "150 K": 0.749, "200 K": 0.989, "250 K": 1.17, "300 K": 1.32, "400 K": 1.51, "500 K": 1.63, "600 K": 1.7}, "notes_on_the_results": {"cautions": ["In this cell, halving or doubling the Gaussian changes the value at 100 K by 17%."]}}, "notes_on_the_results": {"remarks": ["1 of the 6 melts ended with crystallites or stacked layers, and is left out."]}, "run_times": ["r²SCAN+rVV10 relaxation, perturbation theory and Allen–Feldman sums in our DFT code (100 atoms): 370 s on 16 vCPUs (AMD EPYC)."]}